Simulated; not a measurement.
{"formula": "Pu3Pb", "space_group": "Pm-3m", "property": "plasma frequency and Fermi velocity", "method": {"name": "r²SCAN", "program": "The DFT code and BoltzTraP2 26.3.1", "known_error": "In our tests on 28 metals, its plasma frequencies missed the measured ones by 13% in the median and were mostly too high, most of all in the magnets Fe and FeSn, at 1.7 and 2.6 times the measured."}, "notes": ["BoltzTraP2 interpolated the bands from 85 irreducible k-points. The sums over the Fermi surface are at 300 K, without spin–orbit coupling. The plasma frequency is Drude's, unscreened. All electrons are taken to have one mean free path λ, which isn't calculated. Correlations that make electrons heavier are left out.", "In reality an actinide's 5f bands are much changed by spin–orbit coupling and by correlation, which are left out, so these figures are only a rough guide wherever those bands reach the Fermi level.", "These are the figures of the magnetic order that is given, and can change much with that order.", "The remaining notes are on the crystal's structure and ground state.", "A partly filled 5f shell has several states in r²SCAN, and a calculation can end in one that is up to 0.1 eV per atom above the lowest, with another gap and another ranking of the magnetic orders. In our tests, r²SCAN's volumes for metals with moments on plutonium ran from 6% too small to 10% too large.", "The ground state's moments on plutonium are the spins alone, without the orbital moments that spin–orbit coupling brings. The real moments on plutonium, and their order, may be quite different, and in many such metals they vanish.", "DFT can miss strong correlation in the 5f bands of plutonium, so the real states at the Fermi level may be quite different.", "r²SCAN can give a metal moments that are too large, or that the real one lacks, and can choose the wrong order."], "caution": "The crystal's structure or ground state is in some doubt; see the notes after the results.", "values": {"plasma_frequency_eV": 2.31, "rms_fermi_velocity_1e5_m_per_s": 1.39, "resistivity_times_mean_free_path_1e-16_ohm_m2": 22.5, "spin_polarisation_of_current_percent": -18}, "structure": {"cell": {"a": 4.816}, "sites": [["Pu", "3c", 0, 0.5, 0.5], ["Pb", "1a", 0, 0, 0]], "relaxed_in": "r²SCAN", "starting_structure": "a measured one from the Crystallography Open Database"}, "ground_state": {"method": "r²SCAN", "program": "dft", "energy_above_hull_meV_per_atom": 0, "magnetic_order": "ferromagnetic"}, "notes_on_the_results": {"notes": ["The mean plasma frequency is 1.47 eV for the majority spin and 1.77 eV for the minority spin, which add in squares. In these sums the two spins have 2.74 and 0.21 states per eV and atom, with root-mean-square velocities of 0.92 and 4.01 × 10⁵ m/s. With one relaxation time, the current's spin polarisation is 18%, in favour of the minority spin.", "The remaining notes are on the crystal's structure and ground state.", "Its volume ends 5% larger than in the measured structure from which it began, which is beyond the usual error.", "Spin–orbit coupling takes the ground state's density of states at the Fermi level from 2.31 to 1.11 per eV per atom. So large a change may come from a sharp peak, and is then unreliable."]}, "run_times": {"this_property": ["r²SCAN single point with band energies, 2 runs (4 atoms, 2,048 k-points, spin-polarised): 51 s (bands at 40 k-points) and 58 s (bands at 85 k-points) on 4 vCPUs (AMD EPYC).", "r²SCAN single point with band energies (4 atoms, 2,048 k-points, bands at 320 k-points, spin-polarised): 29 s on 16 vCPUs (AMD EPYC).", "BoltzTraP2, band interpolation and Boltzmann transport, 2 runs (4 atoms, 14 bands): 8 s (40 irreducible k-points) and 8 s (85 irreducible k-points) on 4 vCPUs (AMD EPYC).", "Together these used 16 vCPU-minutes."]}}